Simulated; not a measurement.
{"formula": "ZrMnAl", "space_group": "Imma", "property": "electric field gradients and quadrupole couplings", "method": {"name": "r²SCAN", "program": "dft", "known_error": "In our tests on 74 crystals, none a known magnet or with a U, 83 quadrupole couplings lay typically 10% from the measured ones, but small ones can be far off, and in four salts with nearly degenerate d orbitals Fe's Mössbauer splittings were mostly 1.6 to 3 times too large."}, "notes": ["The gradients are for atoms at rest. Vzz is the tensor's principal value of largest size. A coupling is the size of eQVzz/h, for the isotope's tabulated quadrupole moment Q (Stone, IAEA, INDC(NDS)-0833, 2021).", "The gradients are those of the magnetic state, whose order, uneven filling of the orbitals or slight distortion can give a site a gradient or an asymmetry that the structure's symmetry forbids. Where it makes a site's atoms differ, the largest is given. An NQR line leaves out the hyperfine field of that order, which would split it.", "The remaining notes are on the crystal's structure and ground state.", "r²SCAN can give a metal moments that are too large, or that the real one lacks, and can choose the wrong order.", "r²SCAN's large moments on Mn made several metals' volumes over 5% too large in our tests."], "caution": "Some of these results are doubtful; see the notes after them.", "structure": {"cell": {"a": 5.34, "b": 5.307, "c": 7.362}, "sites": [["Zr", "4e", 0, 0.25, 0.6231], ["Mn", "4c", 0.25, 0.25, 0.25], ["Al", "4a", 0, 0, 0]], "relaxed_in": "r²SCAN", "starting_structure": "a calculated one from the Alexandria database"}, "values": {"sites": {"Zr": {"Vzz_1e21_V_per_m2": -3.11, "asymmetry": 0.71, "isotope": "91Zr", "quadrupole_coupling_size_MHz": 13.2, "highest_NQR_line_MHz": 3.66}, "Mn": {"Vzz_1e21_V_per_m2": 2.49, "asymmetry": 0.78, "isotope": "55Mn", "quadrupole_coupling_size_MHz": 19.8, "highest_NQR_line_MHz": 5.44}, "Al": {"Vzz_1e21_V_per_m2": -1.3, "asymmetry": 0.72, "Vzz_axis": "at 33° to its shortest bond (to Mn)", "isotope": "27Al", "quadrupole_coupling_size_MHz": 4.62, "highest_NQR_line_MHz": 1.28}}}, "ground_state": {"method": "r²SCAN", "program": "dft", "energy_above_hull_meV_per_atom": 26, "magnetic_order": "ferrimagnetic"}, "notes_on_the_results": {"notes": ["By Löwdin's projections, Al's p orbital along the axis of Vzz holds 0.98 electrons, and the two across it 0.88 each on average. These counts move charge from anions to cations, so they compare only between sites with like neighbours, and to about 0.03 electron. In our tests an imbalance of under 0.2 electron followed the gradient poorly.", "At Zr and Mn, a coarser mesh of k-points may change the gradient by up to a quarter, or by 0.04 × 10²¹ V/m² where it is small.", "The remaining notes are on the crystal's structure and ground state.", "The crystal lies 26 meV per atom above another structure of this formula, one from our own calculations in space group Cmcm."]}, "run_times": {"this_property": ["r²SCAN single point with electric field gradients, 2 runs (6 atoms, spin-polarised): 15 s (12×12×12 k-mesh) and 66 s (16×16×16 k-mesh) on 16 vCPUs.", "r²SCAN single point (6 atoms, 10×10×10 k-mesh, spin-polarised): 29 s on 16 vCPUs (AMD EPYC).", "Together these used 29 vCPU-minutes."]}}